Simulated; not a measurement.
{"formula": "Ca2Pt4Ge3As", "space_group": "P-4m2", "property": "electric field gradients and quadrupole couplings", "method": {"name": "r²SCAN", "program": "dft", "known_error": "In our tests on 74 crystals, 83 quadrupole couplings of various elements lay typically 10% from the measured ones, and within 25% four times in five, though small ones can be far off."}, "notes": ["The gradients are for atoms at rest. Vzz is the tensor's principal value of largest size. A coupling is the size of eQVzz/h, for the isotope's tabulated quadrupole moment Q (Stone, IAEA, INDC(NDS)-0833, 2021). A site's number counts its element's sites in the structure's order.", "Spin–orbit coupling is left out, which can move the gradients at and beside Pt. In our tests it moved some heavy elements' by next to nothing, and Bi's in Bi₂Se₃ by over half."], "caution": "Some of these results are doubtful; see the notes after them.", "values": {"sites": {"Ca": {"Vzz_1e21_V_per_m2": -0.52, "asymmetry": 0.85, "isotope": "43Ca", "quadrupole_coupling_size_MHz": 0.513, "highest_NQR_line_MHz": 0.101}, "Pt1": {"Vzz_1e21_V_per_m2": null}, "Pt2": {"Vzz_1e21_V_per_m2": null}, "Pt3": {"Vzz_1e21_V_per_m2": null}, "Ge1": {"Vzz_1e21_V_per_m2": -9.28, "asymmetry": 0.0, "isotope": "73Ge", "quadrupole_coupling_size_MHz": 44.0, "highest_NQR_line_MHz": 7.33}, "Ge2": {"Vzz_1e21_V_per_m2": -2.58, "asymmetry": 0.02, "isotope": "73Ge", "quadrupole_coupling_size_MHz": 12.2, "highest_NQR_line_MHz": 2.04}, "As": {"Vzz_1e21_V_per_m2": -7.75, "asymmetry": 0.0, "Vzz_axis": "along c", "isotope": "75As", "quadrupole_coupling_size_MHz": 58.3, "highest_NQR_line_MHz": 29.1}}}, "structure": {"cell": {"a": 4.396, "c": 9.845}, "sites": [["Ca", "2g", 0, 0.5, 0.2532], ["Pt", "1a", 0, 0, 0], ["Pt", "1b", 0.5, 0.5, 0], ["Pt", "2g", 0, 0.5, 0.6255], ["Ge", "1c", 0.5, 0.5, 0.5], ["Ge", "2g", 0, 0.5, 0.8749], ["As", "1d", 0, 0, 0.5]], "relaxed_in": "r²SCAN", "starting_structure": "a calculated one from the Alexandria database"}, "ground_state": {"method": "r²SCAN", "program": "dft", "energy_above_hull_meV_per_atom": 51, "magnetic_order": "none"}, "notes_on_the_results": {"notes": ["In 10²¹ V/m², Vzz comes out as +9.32 (asymmetry 0.00) at Pt1, +10.1 (asymmetry 0.00) at Pt2 and +4.02 (asymmetry 0.95) at Pt3. That isn't given as a value, since it's what is left of large parts that cancel, on which our codes have disagreed.", "By Löwdin's projections, As's p orbital along the axis of Vzz holds 1.30 electrons, and the two across it 1.13 each on average. These counts move charge from anions to cations, so they compare only between sites with like neighbours, and to about 0.03 electron. In our tests an imbalance of under 0.2 electron followed the gradient poorly.", "At Ca, Ge1 and Ge2, a coarser mesh of k-points may change the gradient by up to a quarter, or by 0.04 × 10²¹ V/m² where it is small.", "Where the asymmetry is near 1, Vzz's sign and axis say little."]}, "run_times": {"this_property": ["r²SCAN single point with electric field gradients (10 atoms, 2,028 k-points): 23 s on 16 vCPUs (AMD EPYC).", "r²SCAN single point with electric field gradients (10 atoms, 968 k-points): 45 s on 4 vCPUs (AMD EPYC).", "r²SCAN single point (10 atoms, 486 k-points): 48 s on 4 vCPUs (AMD EPYC).", "Together these used 12 vCPU-minutes."]}}